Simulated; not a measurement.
{"formula": "Fe3Ir", "space_group": "P2/m", "property": "plasma frequency and Fermi velocity", "method": {"name": "r²SCAN", "program": "The DFT code and BoltzTraP2 26.3.1", "known_error": "In our tests on 28 metals, its plasma frequencies missed the measured ones by 13% in the median and were mostly too high, most of all in the magnets Fe and FeSn, at 1.7 and 2.6 times the measured."}, "notes": ["BoltzTraP2 interpolated the bands from 1105 irreducible k-points. The sums over the Fermi surface are at 300 K, without spin–orbit coupling. The plasma frequency is Drude's, unscreened. All electrons are taken to have one mean free path λ, which isn't calculated. Correlations that make electrons heavier are left out.", "These are the figures of the magnetic order that is given, and can change much with that order.", "The remaining notes are on the crystal's structure and ground state.", "r²SCAN puts the magnetic metals Cr, Fe and Co too low in energy beside many of their compounds, so one that has been made can seem unstable, most of all where that element is among its competing phases.", "The magnetic orders were compared without spin–orbit coupling, which is strong on Ir, and can change which is lowest.", "r²SCAN can give a metal moments that are too large, or that the real one lacks, and can choose the wrong order."], "values": {"plasma_frequency_eV": 5.42, "rms_fermi_velocity_1e5_m_per_s": 6.34, "resistivity_times_mean_free_path_1e-16_ohm_m2": 11.9, "lowest_plasma_frequency_eV": 5.03, "highest_plasma_frequency_eV": 5.87, "resistivity_times_mean_free_path_along_best_axis_1e-16_ohm_m2": 10.0, "resistivity_times_mean_free_path_along_worst_axis_1e-16_ohm_m2": 13.9, "spin_polarisation_of_current_percent": 48}, "structure": {"cell": {"a": 2.624, "b": 4.105, "c": 4.83, "beta": 100.53}, "sites": [["Fe", "1a", 0, 0, 0], ["Fe", "2n", 0.2424, 0.5, 0.7573], ["Ir", "1g", 0.5, 0, 0.5]], "relaxed_in": "r²SCAN", "starting_structure": "a calculated one from the Alexandria database"}, "ground_state": {"method": "r²SCAN", "program": "dft", "energy_above_hull_meV_per_atom": 61, "magnetic_order": "ferromagnetic"}, "notes_on_the_results": {"notes": ["The plasma frequency is 5.87 eV at 8° from a, 5.31 along b and 5.03 at 8° from the normal to the ab plane, with a root mean square of 5.42.", "The resistivity times λ is 10.0 × 10⁻¹⁶ Ω m² at 5° from a, 12.5 along b and 13.9 at 5° from the normal to the ab plane, with a harmonic mean of 11.9.", "The mean plasma frequency is 4.65 eV for the majority spin and 2.77 eV for the minority spin, which add in squares. In these sums the two spins have 0.15 and 0.20 states per eV and atom, with root-mean-square velocities of 8.27 and 4.31 × 10⁵ m/s. With one relaxation time, the current's spin polarisation is 48%, in favour of the majority spin.", "The remaining notes are on the crystal's structure and ground state.", "The crystal lies 61 meV per atom above another structure of this formula, one built by analogy with a form of Fe₃Co, in space group P4/mmm."]}, "run_times": {"this_property": ["r²SCAN single point with band energies, 4 runs (4 atoms, 4,000 k-points, spin-polarised): from 22 s (bands at 552 k-points) to 41 s (bands at 553 k-points) on 16 vCPUs, summing to 2.1 min.", "BoltzTraP2, band interpolation and Boltzmann transport, 2 runs (4 atoms, 10 bands): 13 s (410 irreducible k-points) and 17 s (1,105 irreducible k-points) on 4 vCPUs (AMD EPYC).", "Together these used 36 vCPU-minutes."]}}